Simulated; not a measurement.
{"formula": "Nb2V4Co3N3", "space_group": "C2/c", "property": "magnetic ground state among collinear orders", "method": {"name": "r²SCAN", "program": "dft", "known_error": "On metals of V to Ni other than oxides and halides in our tests, it told rightly whether a magnet has a net moment or is an antiferromagnet in 82 of 96, made strong magnets' net moments 14% too large on average, and gave moments to 13 of 22 that have no magnetic order. Its competing phases and elements may have used any of our builds. Put on one zero, their energies agreed within 0.13 meV per atom in nine of ten, but about one magnetic run in fifty ended in another state."}, "notes": ["The moments are spins alone, and a site's is that within a sphere whose radius is about 0.4 of its atom's shortest bond.", "A label such as V1 counts that element's sites, in the structure's order.", "The polarisation is averaged over about 0.1 eV.", "Moments that are too large can reverse the polarisation's sign, as they do in iron.", "In our tests r²SCAN made most magnetic metals' net moments too large, a few by over half. A weak moment can be several times too large, and even a large one may not be real.", "r²SCAN puts the magnetic metals Cr, Fe and Co too low in energy beside many of their compounds, so this crystal's energy above the hull may be too high."], "caution": "Some of these results are doubtful; see the notes after them.", "structure": {"cell": {"a": 8.649, "b": 4.974, "c": 12.746, "beta": 103.24}, "sites": [["Nb", "8f", 0.0387, 0.0828, 0.8735], ["V", "8f", 0.1107, 0.4084, 0.0846], ["V", "8f", 0.2254, 0.4182, 0.4153], ["Co", "4e", 0, 0.4052, 0.25], ["Co", "8f", 0.2446, 0.3298, 0.749], ["N", "4c", 0.25, 0.25, 0], ["N", "8f", 0.0811, 0.2432, 0.5001]], "relaxed_in": "r²SCAN", "starting_structure": "a calculated one from the Open Quantum Materials Database"}, "values": {"magnetic_order": "ferromagnetic", "kind_of_order_is_decided_in_this_method": true, "net_moment_μB_per_formula_unit": 5.21, "magnetisation_T": 0.46, "site_moments_μB": {"V1": 0.11, "V2": 0.1, "Co1": 1.71, "Co2": 1.69}, "spin_polarisation_at_fermi_level_percent": 7, "list_of_orders": [{"order": "parallel spins", "energy_meV_per_magnetic_atom": 0}, {"order": "spins opposed in none of the Co2–Co2 pairs at 2.49 Å, none of the Co1–Co2 pairs at 2.50 Å and half at 6.24 Å", "energy_meV_per_magnetic_atom": 11.3}, {"order": "spins opposed in none of the Co2–Co2 pairs at 2.49 Å, none of the Co1–Co2 pairs at 2.50 Å and all at 6.24 Å", "energy_meV_per_magnetic_atom": 22}, {"order": "spins opposed in all of the Co2–Co2 pairs at 2.49 Å, half of the Co1–Co2 pairs at 2.50 Å and half at 6.24 Å", "energy_meV_per_magnetic_atom": 23}]}, "ground_state": {"method": "r²SCAN", "program": "dft", "energy_above_hull_meV_per_atom": 78}, "notes_on_the_results": {"notes": ["By their coarse meshes of k-points, the list's energies can be several meV off.", "This is the lowest state found from 13 collinear starts. The list's distances and energies, per Co, are from rougher runs with fewer k-points, on the structure relaxed from parallel spins. With the two compared states relaxed and with the full k-points, the best other state lies 10.8 meV per Co higher. The list leaves out further states, from +22 up."]}}